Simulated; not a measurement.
{"material": "amorphous SiO₂/largely crystalline HfO₂ with an oxide layer of 75% Sn and 25% Li", "family": "dipole layers between amorphous silica and largely crystalline hafnia", "design": {"dopant": "Sn", "codopant": "Li", "share": 25}, "added_cations_1e14_per_cm2": {"Li": 1.81, "Sn": 5.44}, "method": "Learned potentials made this structure. NEP89 quenched the two films, and PET-MAD relaxed them, and then, with every mass set to 25 u, melted the middle of the stack at 5000 K, held it at 3200 K for 4.5 ps, cooled it to 1400 K in 9 ps and then to 100 K, and relaxed it. r²SCAN at 500 eV (PAW, Γ point, dipole correction) then relaxed it for up to 12 steps, towards 0.12 eV/Å. Atoms tagged 0 stayed where the potentials put them, and those tagged 2 moved as one body. The undoped stacks' and crystalline oxides' values were calculated beforehand in the DFT code, with the same PAW files. A threshold shift is the vacuum step of a blank, which is the same stack with a layer of HfO₂, less this stack's.", "check_against_measurements": "This method missed its check: for six elements, differences between mean shifts were 0.32 V off, where 0.25 was allowed and predicting no change gives 0.44. That supports a large change's direction, and not its size. The other quantities are unchecked. No measured shift was compared for Li. No measured shift was compared for Sn.", "limits": "There is no silicon channel, gate metal or fixed charge, and the layer was put at the interface by hand. The potentials have no explicit long-range electrostatics. PET-MAD's energies favour large dipoles more than r²SCAN's do, so it probably exaggerates differences between layers. The slab's free faces can set its gap. The melt's height is fixed by an assumed volume for each oxide, which the added thickness mostly repeats.", "note": "This is one small glass. Its step scatters from glass to glass by 0.6 to 1.2 V, depending on the layer, so only the mean of many is a prediction. A state's shares are as the DFT code divides it among the atoms, and another division would give other shares.", "zero_of_the_shifts": "The blank only adds HfO₂ to HfO₂, which should shift nothing, yet its vacuum step lies 0.26 ± 0.05 V from that of the stack with no layer, for an unknown cause. So the zero of these shifts is unsure by about that much, and those from the blank were mostly more negative than the measured ones.", "threshold_shift_of_all_cells_V": {"mean": -0.307, "standard_error": 0.076, "cells": 122, "mean_from_the_stack_with_no_layer": -0.059}, "r2SCAN": {"vacuum_step_hafnia_less_silica_eV": -1.153, "slab_gap_eV": 2.93, "highest_filled_state_shares": {"Si": 0.0, "O": 0.95, "Hf": 0.04, "Sn": 0.01, "Li": 0.0}, "lowest_empty_state_shares": {"Si": 0.0, "O": 0.55, "Hf": 0.09, "Sn": 0.35, "Li": 0.01}, "threshold_shift_V": -0.868, "largest_force_left_eV_per_angstrom": 0.091, "dopants": {"Li": {"effective_coordination_number": 3.3, "oxygen_bond_angstrom": 2.014, "share_of_its_oxygens_on_Si": 0.43, "share_of_its_oxygens_on_Hf": 0.71}, "Sn": {"effective_coordination_number": 4.98, "oxygen_bond_angstrom": 2.025, "share_of_its_oxygens_on_Si": 0.32, "share_of_its_oxygens_on_Hf": 0.75}}, "Si_O_Si_bridges": 41, "oxygens_on_one_Si": 14, "O_O_bonds": 0}, "structure_from_the_learned_potentials": {"cell_angstrom": [10.5, 10.5, 29.0], "elements": "Si O O Si O O Si O O O O O O O O O O O Si Si O Si O O O O Si Si O O Si O O Si Si O Si O Si Si O O O O Si Si O O O O O O O Si Si O O O Si Si Si O O Si O O O Si O O O Si O Hf Hf O Hf O O O Hf O O Hf O O O O O O Hf Hf Hf O O O O Hf O Hf Hf O O Hf Hf O O Hf O Hf Hf O Hf O Hf O Hf O O O O O Hf O O Hf O O O Hf O O O O O O O O O O O Hf O Hf Sn O Sn O O Sn O O O O Li Sn Sn O O O O O Li O Sn", "tags": "110110010111001001101111011001000100010100000111100100100011011010001010111222122112212221121211222211121221122221121111221122121121211221221112111111111111111111111", "positions_angstrom": [[9.4, 8.906, 15.75], [3.19, 6.716, 9.913], [6.627, 9.704, 5.536], [9.574, 2.152, 12.071], [5.567, 5.626, 11.888], [6.718, 4.893, 7.73], [4.509, 2.993, 8.444], [5.888, 2.931, 9.31], [7.6, 8.615, 7.828], [0.412, 1.299, 12.514], [0.408, 8.19, 15.694], [7.068, 10.101, 10.055], [5.556, 5.339, 5.393], [1.045, 4.351, 6.054], [4.039, 9.722, 9.966], [8.348, 3.036, 8.394], [1.243, 9.675, 5.667], [7.493, 4.869, 10.26], [2.186, 7.352, 11.028], [0.204, 8.68, 6.444], [4.369, 5.326, 14.264], [7.137, 0.104, 11.602], [2.013, 3.443, 12.813], [1.286, 8.62, 10.468], [4.457, 6.346, 7.513], [8.221, 1.273, 11.954], [5.532, 4.704, 13.299], [7.862, 9.688, 6.613], [9.864, 2.401, 6.357], [1.971, 2.099, 10.542], [4.021, 10.445, 8.553], [7.293, 3.114, 5.945], [2.915, 6.08, 5.42], [0.615, 2.101, 9.664], [3.371, 5.82, 8.576], [4.822, 3.277, 6.864], [7.117, 3.914, 8.974], [9.203, 8.763, 10.024], [1.555, 5.878, 6.31], [6.931, 6.157, 11.126], [3.652, 4.265, 8.993], [3.831, 10.454, 5.433], [1.917, 5.953, 7.891], [3.85, 1.557, 8.643], [6.113, 4.17, 6.392], [1.868, 1.989, 12.156], [6.827, 7.408, 10.056], [8.76, 8.235, 17.113], [5.633, 0.59, 11.982], [1.891, 1.73, 6.286], [5.171, 9.845, 7.571], [0.214, 0.511, 9.502], [8.015, 0.734, 7.102], [0.844, 2.901, 6.79], [7.501, 7.987, 13.422], [9.223, 9.119, 5.935], [2.683, 10.059, 7.718], [0.941, 3.118, 8.404], [0.147, 9.362, 9.565], [7.662, 8.687, 9.465], [2.395, 0.167, 6.231], [6.956, 4.948, 13.961], [7.425, 9.339, 12.537], [8.362, 2.306, 6.923], [3.114, 1.059, 12.577], [4.749, 7.971, 5.514], [0.517, 7.113, 6.052], [4.431, 6.442, 5.899], [7.831, 6.814, 12.326], [0.293, 8.938, 8.051], [9.951, 2.764, 10.602], [5.069, 9.499, 5.972], [3.422, 3.722, 17.103], [8.978, 4.308, 18.183], [0.116, 6.029, 16.11], [3.914, 9.216, 21.787], [5.032, 7.468, 22.076], [6.397, 0.465, 23.549], [5.261, 3.673, 19.9], [3.913, 5.722, 21.788], [5.03, 0.467, 22.074], [1.881, 6.444, 17.266], [5.57, 1.671, 17.639], [7.695, 9.211, 23.177], [3.914, 2.219, 21.786], [2.743, 8.526, 18.915], [9.165, 5.714, 21.788], [6.441, 2.211, 21.59], [8.84, 0.461, 23.599], [9.053, 10.469, 15.936], [2.159, 8.512, 16.952], [2.447, 9.215, 23.181], [5.021, 9.047, 15.571], [3.59, 3.969, 23.6], [8.261, 5.658, 16.328], [10.49, 4.172, 19.722], [8.839, 3.96, 23.598], [5.029, 3.97, 22.074], [8.844, 7.463, 23.605], [7.692, 2.21, 23.175], [4.886, 1.402, 13.949], [6.095, 0.361, 15.351], [7.282, 5.252, 18.748], [2.444, 2.217, 23.176], [4.855, 5.536, 19.244], [1.148, 3.968, 23.55], [9.166, 9.211, 21.787], [6.096, 9.135, 19.395], [2.46, 1.308, 18.815], [10.284, 7.463, 22.079], [10.28, 3.962, 22.075], [1.195, 9.206, 21.597], [7.695, 5.712, 23.177], [0.551, 9.474, 17.898], [9.302, 9.116, 19.008], [3.596, 7.47, 23.607], [7.505, 1.088, 16.647], [2.93, 5.278, 19.371], [5.151, 5.971, 17.312], [5.992, 8.57, 17.36], [6.443, 9.209, 21.593], [6.402, 7.463, 23.55], [6.38, 2.059, 19.449], [3.552, 7.629, 15.639], [6.398, 3.966, 23.548], [2.444, 5.718, 23.18], [9.81, 5.704, 14.189], [1.191, 2.211, 21.592], [7.634, 10.468, 18.75], [3.482, 5.41, 16.092], [6.442, 5.713, 21.592], [5.255, 0.422, 19.977], [1.192, 5.711, 21.594], [1.714, 5.364, 14.96], [5.1, 7.42, 19.94], [3.59, 0.469, 23.599], [9.164, 2.21, 21.784], [10.5, 7.649, 19.989], [1.153, 7.462, 23.555], [1.149, 0.467, 23.549], [10.067, 6.041, 18.059], [1.072, 5.955, 19.416], [7.696, 7.905, 19.351], [10.28, 0.462, 22.075], [8.521, 4.198, 14.796], [3.183, 8.027, 12.149], [7.174, 6.861, 17.503], [8.711, 8.248, 14.451], [5.302, 3.13, 13.092], [1.69, 10.063, 19.542], [1.271, 6.232, 11.75], [10.337, 0.222, 19.982], [9.998, 3.995, 16.376], [8.017, 2.496, 18.318], [4.185, 7.137, 13.617], [0.837, 4.943, 13.175], [3.599, 1.688, 17.165], [3.546, 1.871, 15.213], [6.14, 7.825, 14.304], [7.676, 2.57, 15.468], [9.526, 3.426, 13.096], [4.323, 9.811, 13.836], [1.69, 2.777, 19.81], [3.496, 10.07, 16.692], [3.952, 9.848, 11.89]]}, "structure_after_r2SCAN": {"cell_angstrom": [10.5, 10.5, 29.0], "elements": "Si O O Si O O Si O O O O O O O O O O O Si Si O Si O O O O Si Si O O Si O O Si Si O Si O Si Si O O O O Si Si O O O O O O O Si Si O O O Si Si Si O O Si O O O Si O O O Si O Hf Hf O Hf O O O Hf O O Hf O O O O O O Hf Hf Hf O O O O Hf O Hf Hf O O Hf Hf O O Hf O Hf Hf O Hf O Hf O Hf O O O O O Hf O O Hf O O O Hf O O O O O O O O O O O Hf O Hf Sn O Sn O O Sn O O O O Li Sn Sn O O O O O Li O Sn", "tags": "110110010111001001101111011001000100010100000111100100100011011010001010111222122112212221121211222211121221122221121111221122121121211221221112111111111111111111111", "positions_angstrom": [[9.683, 9.036, 15.609], [3.253, 6.752, 9.888], [6.627, 9.704, 5.536], [9.696, 2.198, 12.091], [5.702, 5.72, 11.921], [6.718, 4.893, 7.73], [4.509, 2.993, 8.444], [5.885, 2.942, 9.317], [7.6, 8.615, 7.828], [0.534, 1.336, 12.52], [0.704, 8.345, 15.552], [7.184, 10.172, 10.006], [5.556, 5.339, 5.393], [1.045, 4.351, 6.054], [4.086, 9.737, 9.968], [8.348, 3.036, 8.394], [1.243, 9.675, 5.667], [7.533, 4.887, 10.236], [2.282, 7.403, 11.018], [0.204, 8.68, 6.444], [4.59, 5.366, 14.288], [7.269, 0.161, 11.559], [2.187, 3.461, 12.785], [1.349, 8.648, 10.465], [4.457, 6.346, 7.513], [8.337, 1.324, 11.972], [5.728, 4.755, 13.297], [7.862, 9.688, 6.613], [9.864, 2.401, 6.357], [2.044, 2.103, 10.526], [4.021, 10.445, 8.553], [7.293, 3.114, 5.945], [2.915, 6.08, 5.42], [0.673, 2.101, 9.67], [3.371, 5.82, 8.576], [4.822, 3.277, 6.864], [7.117, 3.914, 8.974], [9.259, 8.755, 10.023], [1.555, 5.878, 6.31], [7.053, 6.2, 11.112], [3.652, 4.265, 8.993], [3.831, 10.454, 5.433], [1.917, 5.953, 7.891], [3.85, 1.557, 8.643], [6.113, 4.17, 6.392], [1.992, 2.007, 12.141], [6.88, 7.459, 10.069], [9.106, 8.335, 16.987], [5.762, 0.636, 11.926], [1.891, 1.73, 6.286], [5.171, 9.845, 7.571], [0.263, 0.513, 9.514], [8.015, 0.734, 7.102], [0.844, 2.901, 6.79], [7.744, 8.038, 13.346], [9.223, 9.119, 5.935], [2.683, 10.059, 7.718], [0.941, 3.118, 8.404], [0.196, 9.366, 9.567], [7.722, 8.72, 9.458], [2.395, 0.167, 6.231], [7.17, 4.994, 13.913], [7.576, 9.377, 12.457], [8.362, 2.306, 6.923], [3.237, 1.076, 12.563], [4.749, 7.971, 5.514], [0.517, 7.113, 6.052], [4.431, 6.442, 5.899], [8.031, 6.847, 12.258], [0.293, 8.938, 8.051], [10.031, 2.786, 10.608], [5.069, 9.499, 5.972], [3.64, 3.79, 17.058], [9.304, 4.446, 18.138], [0.346, 6.199, 16.031], [4.296, 9.406, 21.693], [5.414, 7.658, 21.981], [6.779, 0.655, 23.454], [5.577, 3.865, 19.82], [4.295, 5.911, 21.693], [5.412, 0.657, 21.979], [2.118, 6.574, 17.169], [5.858, 1.82, 17.554], [8.077, 9.4, 23.082], [4.296, 2.409, 21.691], [2.977, 8.547, 18.813], [9.547, 5.904, 21.693], [6.823, 2.401, 21.495], [9.221, 0.651, 23.504], [9.308, 10.587, 15.801], [2.444, 8.635, 16.839], [2.829, 9.405, 23.086], [5.319, 9.114, 15.515], [3.972, 4.158, 23.505], [8.524, 5.798, 16.256], [10.851, 4.317, 19.631], [9.221, 4.149, 23.503], [5.411, 4.159, 21.979], [9.226, 7.652, 23.51], [8.074, 2.4, 23.08], [5.082, 1.458, 13.898], [6.33, 0.464, 15.272], [7.597, 5.409, 18.699], [2.826, 2.407, 23.081], [5.211, 5.745, 19.193], [1.53, 4.157, 23.455], [9.548, 9.4, 21.692], [6.483, 9.318, 19.313], [2.782, 1.383, 18.762], [10.665, 7.652, 21.985], [10.661, 4.152, 21.98], [1.577, 9.396, 21.502], [8.076, 5.901, 23.082], [0.866, 9.649, 17.762], [9.661, 9.296, 18.884], [3.978, 7.659, 23.512], [7.762, 1.189, 16.571], [3.292, 5.531, 19.221], [5.443, 6.101, 17.247], [6.344, 8.711, 17.282], [6.825, 9.398, 21.498], [6.784, 7.652, 23.455], [6.673, 2.269, 19.354], [3.836, 7.719, 15.577], [6.78, 4.155, 23.453], [2.826, 5.907, 23.085], [10.043, 5.788, 14.133], [1.573, 2.401, 21.497], [8.001, 10.619, 18.595], [3.729, 5.503, 16.103], [6.824, 5.902, 21.497], [5.626, 0.595, 19.887], [1.574, 5.901, 21.499], [1.95, 5.468, 14.916], [5.464, 7.639, 19.849], [3.972, 0.658, 23.504], [9.546, 2.4, 21.689], [10.872, 7.854, 19.886], [1.535, 7.652, 23.46], [1.53, 0.657, 23.455], [10.348, 6.195, 18.002], [1.415, 6.145, 19.305], [8.077, 8.074, 19.263], [10.662, 0.651, 21.98], [8.75, 4.313, 14.771], [3.29, 8.075, 12.13], [7.508, 7.007, 17.46], [8.999, 8.343, 14.32], [5.489, 3.19, 13.048], [2.02, 10.138, 19.456], [1.396, 6.26, 11.732], [10.699, 0.392, 19.882], [10.255, 4.128, 16.334], [8.301, 2.661, 18.222], [4.36, 7.168, 13.59], [1.059, 4.976, 13.166], [3.879, 1.778, 17.106], [3.752, 1.94, 15.16], [6.425, 7.876, 14.284], [7.935, 2.67, 15.41], [9.71, 3.482, 13.096], [4.538, 9.846, 13.805], [1.788, 2.812, 19.627], [3.814, 10.163, 16.657], [4.089, 9.882, 11.886]]}, "run_times": ["melt and quench of 2 cells with the learned potential PET-MAD, 64 runs (165 atoms): 2,043 to 7,352 s each on 4 vCPUs (AMD EPYC, Intel Xeon).", "r²SCAN relaxation, 126 runs (165 atoms): 115 to 735 s each on 16 vCPUs (AMD EPYC, Intel Xeon).", "HSE06 single point, 3 runs (165 atoms): 440 to 572 s each on 16 vCPUs (AMD EPYC)."]}